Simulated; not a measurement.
{"formula": "TiRu3O8", "space_group": "Immm", "property": "electric field gradients and quadrupole couplings", "method": {"name": "r²SCAN", "program": "dft", "known_error": "In our tests on 74 crystals, none a known magnet or with a U, 83 quadrupole couplings lay typically 10% from the measured ones, but small ones can be far off, and in four salts with nearly degenerate d orbitals Fe's Mössbauer splittings were mostly 1.6 to 3 times too large."}, "notes": ["The gradients are for atoms at rest. Vzz is the tensor's principal value of largest size. A coupling is the size of eQVzz/h, for the isotope's tabulated quadrupole moment Q (Stone, IAEA, INDC(NDS)-0833, 2021). A site's number counts its element's sites in the structure's order.", "The gradients are those of the magnetic state, whose order, uneven filling of the orbitals or slight distortion can give a site a gradient or an asymmetry that the structure's symmetry forbids. Where it makes a site's atoms differ, the largest is given. An NQR line leaves out the hyperfine field of that order, which would split it.", "The remaining notes are on the crystal's structure and ground state.", "Without a U, r²SCAN can turn an insulating oxide or halide with moments into a metal.", "r²SCAN can give a metal moments that are too large, or that the real one lacks, and can choose the wrong order."], "caution": "Some of these results are doubtful; see the notes after them.", "structure": {"cell": {"a": 5.901, "b": 6.562, "c": 6.548}, "sites": [["Ti", "2a", 0, 0, 0], ["Ru", "2b", 0, 0.5, 0.5], ["Ru", "4f", 0.2579, 0.5, 0], ["O", "4g", 0, 0.3082, 0], ["O", "4h", 0, 0.2101, 0.5], ["O", "8m", 0.2402, 0, 0.2002]], "relaxed_in": "r²SCAN", "starting_structure": "an ordered model of a disordered alloy, made by putting other elements into a structure from the Materials Project or the Crystallography Open Database and relaxing it with the learned potential PET-OMat"}, "values": {"sites": {"Ti": {"Vzz_1e21_V_per_m2": 3.32, "asymmetry": 0.41, "Vzz_axis": "along b (towards a neighbouring O)", "isotope": "49Ti", "quadrupole_coupling_size_MHz": 19.8, "highest_NQR_line_MHz": 4.18}, "Ru1": {"Vzz_1e21_V_per_m2": -5.41, "asymmetry": 0.91, "isotope": "101Ru", "quadrupole_coupling_size_MHz": 60.2, "highest_NQR_line_MHz": 16.2}, "Ru2": {"Vzz_1e21_V_per_m2": 1.46, "asymmetry": 0.23, "isotope": "101Ru", "quadrupole_coupling_size_MHz": 16.2, "highest_NQR_line_MHz": 4.8}, "O1": {"Vzz_1e21_V_per_m2": -6.19, "asymmetry": 0.29, "isotope": "17O", "quadrupole_coupling_size_MHz": 3.83, "highest_NQR_line_MHz": 1.13}, "O2": {"Vzz_1e21_V_per_m2": -5.33, "asymmetry": 0.4, "isotope": "17O", "quadrupole_coupling_size_MHz": 3.3, "highest_NQR_line_MHz": 0.962}, "O3": {"Vzz_1e21_V_per_m2": 6.82, "asymmetry": 0.58, "isotope": "17O", "quadrupole_coupling_size_MHz": 4.22, "highest_NQR_line_MHz": 1.2}}}, "ground_state": {"method": "r²SCAN", "program": "dft", "energy_above_hull_meV_per_atom": 43, "magnetic_order": "antiferromagnetic", "kind_of_order_is_decided_in_this_method": false}, "notes_on_the_results": {"notes": ["At Ru1, Ru2, O1, O2 and O3, a coarser mesh of k-points may change the gradient by up to a quarter, or by 0.04 × 10²¹ V/m² where it is small.", "Where the asymmetry is near 1, Vzz's sign and axis say little.", "The remaining notes are on the crystal's structure and ground state.", "The magnetic order is undecided, since the lowest states are too close to rank with confidence.", "The ground state leaves out spin–orbit coupling, which is strong on Ru, and can change or remove the moments, and with them the order and any gap."]}, "run_times": {"this_property": ["r²SCAN single point with electric field gradients, 2 runs (24 atoms, spin-polarised): 31 s (360 k-points) and 84 s (700 k-points) on 16 vCPUs (AMD EPYC)."]}}